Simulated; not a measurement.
{"material": "monolayer α-In₂Se₃ (tetrahedral In down) on Co(10-10)", "family": "contacts to monolayer semiconductors", "design": {"channel": "tetra-down-In2Se3", "contact": "Co", "face": "(10-10)"}, "method": "r²SCAN+rVV10 with PAW at 420 eV and 0.1 eV of Gaussian smearing relaxes one sheet on a slab at least 6.5 Å thick, from a structure that the learned potential PET-MAD has chosen and relaxed. A metal's values are the mean of two thicknesses. The free sheet's band edges are HSE06's, with spin–orbit shifts from r²SCAN in VASP.", "check_against_measurements": {"summary": "Against published spectra of 18 monolayers on clean conductors (such as those of Bruix et al.), hole barriers were 0.20 eV off (root mean square, and 0.64 at worst), and the change from one channel to another 0.13 eV off, while three monolayer transistors' electron barriers (Xing et al. and Liu et al.) were 0.16 to 0.63 eV under the calculated ones. The change from one contact to another is much less sure: in those spectra it was 0.23 eV off, no better than predicting no change (0.20), and in devices, mostly of thicker flakes that were calculated as one sheet, it was 0.34 eV off against 0.42, a gain that rests on one laboratory's series, with only 5 of 14 large calculated changes measured at half their size or more. One more measured contact gave no result, as its relaxation didn't settle. A later comparison, with one spectrum each of MoSSe, WSSe, PtTe₂, phosphorene, arsenene and PbI₂ (such as that of Sakano et al.), was worse: their hole barriers were 0.38 eV off (0.73 for phosphorene), and a change of channel 0.41 eV, against 0.73 for predicting none. Beyond those, only the dichalcogenides of Mo and W, PtSe₂, InSe and GaSe were compared. The other properties, the metallic compounds and most of the other contacts weren't.", "properties": {"electron barrier": {"bar": "missed, with an error of 0.23 eV in a change of contact in spectra, against 0.20 for predicting no change, though it met the bar in devices and, over all the spectra, for a change of channel", "least_change_taken_as_resolved": "0.45 eV"}, "hole barrier": {"bar": "missed, with an error of 0.23 eV in a change of contact in spectra, against 0.20 for predicting no change, though it met the bar in devices and, over all the spectra, for a change of channel", "least_change_taken_as_resolved": "0.45 eV"}}, "failed": {"a barrier's change between two contacts, against spectra": "an error in a change of 0.23 eV, against a bar of 0.40 and 0.20 for predicting no change, though it beat that against devices"}}, "no_result": "The atoms were still rearranging after 8 steps of relaxation.", "run_times": ["starting structure from the learned potential PET-MAD, 2 runs (149 to 175 atoms): 205 to 245 s each on 16 vCPUs (AMD EPYC).", "r²SCAN+rVV10 relaxation in our DFT code, 6 runs (149 to 175 atoms): 5,529 to 6,796 s each on 60 vCPUs (AMD EPYC).", "r²SCAN+rVV10 single points on the whole and its two parts in our DFT code (149 atoms): 2,028 s on 60 vCPUs (AMD EPYC).", "r²SCAN+rVV10 single point in our DFT code (149 atoms): 3,252 s on 60 vCPUs (Intel Xeon)."]}